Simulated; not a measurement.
{"formula": "AgScP2O7", "space_group": "C2", "property": "electric field gradients and quadrupole couplings", "method": {"name": "r²SCAN", "program": "dft", "known_error": "In our tests on 74 crystals, 83 quadrupole couplings of various elements lay typically 10% from the measured ones, and within 25% four times in five, though small ones can be far off."}, "notes": ["The gradients are for atoms at rest. Vzz is the tensor's principal value of largest size. A coupling is the size of eQVzz/h, for the isotope's tabulated quadrupole moment Q (Stone, IAEA, INDC(NDS)-0833, 2021). A site's number counts its element's sites in the structure's order.", "The remaining notes are on the crystal's structure and ground state.", "r²SCAN puts Cu's and Ag's filled d levels too high, so such a compound's gap is typically 0.8 to 1.5 eV too narrow, and can close."], "values": {"sites": {"Ag": {"Vzz_1e21_V_per_m2": 11.6, "asymmetry": 0.34}, "Sc": {"Vzz_1e21_V_per_m2": 0.63, "asymmetry": 0.67, "Vzz_axis": "along b", "isotope": "45Sc", "quadrupole_coupling_size_MHz": 3.33, "highest_NQR_line_MHz": 0.679}, "P": {"Vzz_1e21_V_per_m2": 5.44, "asymmetry": 0.31}, "O1": {"Vzz_1e21_V_per_m2": 13.5, "asymmetry": 0.41, "isotope": "17O", "quadrupole_coupling_size_MHz": 8.37, "highest_NQR_line_MHz": 2.43}, "O2": {"Vzz_1e21_V_per_m2": 9.52, "asymmetry": 0.39, "isotope": "17O", "quadrupole_coupling_size_MHz": 5.89, "highest_NQR_line_MHz": 1.72}, "O3": {"Vzz_1e21_V_per_m2": 9.41, "asymmetry": 0.23, "isotope": "17O", "quadrupole_coupling_size_MHz": 5.82, "highest_NQR_line_MHz": 1.73}, "O4": {"Vzz_1e21_V_per_m2": 9.14, "asymmetry": 0.52, "isotope": "17O", "quadrupole_coupling_size_MHz": 5.66, "highest_NQR_line_MHz": 1.62}}}, "structure": {"cell": {"a": 6.813, "b": 8.518, "c": 4.669, "beta": 100.95}, "sites": [["Ag", "2a", 0, 0, 0], ["Sc", "2a", 0, 0.6177, 0], ["P", "4c", 0.2007, 0.2852, 0.417], ["O", "2b", 0, 0.212, 0.5], ["O", "4c", 0.1481, 0.7913, 0.2994], ["O", "4c", 0.1498, 0.443, 0.2728], ["O", "4c", 0.2385, 0.6635, 0.7899]], "relaxed_in": "r²SCAN", "starting_structure": "a calculated one from the Open Quantum Materials Database"}, "ground_state": {"method": "r²SCAN", "program": "dft", "energy_above_hull_meV_per_atom": 15, "magnetic_order": "none"}, "notes_on_the_results": {"notes": ["The remaining notes are on the crystal's structure and ground state.", "The crystal lies 15 meV per atom above another structure of this formula, one built by analogy with a form of AgInP₂O₇, in space group P2_1/c."]}, "run_times": {"this_property": ["r²SCAN single point with electric field gradients (11 atoms, 324 k-points): 20 s on 4 vCPUs (AMD EPYC)."]}}